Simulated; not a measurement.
{"formula": "Sc4RhGa3", "space_group": "P4/mmm", "property": "orbital make-up of the electronic states", "method": {"name": "r²SCAN, with Löwdin's projections of the states", "program": "our DFT code", "known_error": "In our tests on 61 crystals, our DFT code and VASP agreed within 0.05 eV on a centre and 1 point on a share nine times in ten, but another choice of orbitals often changes a share by 10 to 60% of itself, and typically moves a centre by 0.1 eV, or by 0.3 for an early metal's d and 0.7 for a metal's p."}, "notes": ["Our DFT code projects the states on free atoms' orbitals, made orthogonal by Löwdin's method, and our own script averages over energy, so counts and shares are approximate.", "A shell's centre is the mean energy of the middle 80% of its filled states, over all its element's atoms, and its marks are the means around their 10% and 90% points. Its count includes its share of the bonds, so a formally empty shell has one too.", "Energies are from the Fermi level, and states are counted down to −12 eV, or −17 for Sc 3d, Ga 4s and Ga 4p. A shell may have gaps between its marks, so its centre is a mean and needn't be a level. Weight in a distant band can pull a mark far out, and the centre too.", "Densities of states are of both spins, and are converged to about 5%, except beside narrow peaks and in dips. Those at the Fermi level are averaged over about 0.1 eV, so beside a steep edge they take in its tail.", "The rest of the states lies in shells that aren't named, such as most elements' outer s, or in no orbital, as between the atoms. Most metals' empty p shells aren't projected on, so their neighbours' counts and shares take in part of that weight.", "The d shell of Sc is wide enough to take in part of the neighbours' states, so its weight in the filled states and at the Fermi level can be too high."], "values": {"filled_shells": {"Sc 3d": {"electrons_per_atom": 1.9, "centre_eV": -2.12, "lower_mark_eV": -5.4, "upper_mark_eV": -0.3}, "Rh 4d": {"electrons_per_atom": 8.4, "centre_eV": -2.89, "lower_mark_eV": -3.8, "upper_mark_eV": -1.7}, "Ga 4s": {"electrons_per_atom": 1.2, "centre_eV": -6.73, "lower_mark_eV": -8.5, "upper_mark_eV": -3.4}, "Ga 4p": {"electrons_per_atom": 2.4, "centre_eV": -2.65, "lower_mark_eV": -6.1, "upper_mark_eV": -0.8}}, "states_at_the_fermi_level_per_eV_per_atom": 0.44, "mean_states_per_eV_per_atom_in_ranges_from_the_fermi_level": {"−1.5 to 0 eV": 0.48, "−0.3 to 0 eV": 0.47, "0 to 0.3 eV": 0.4, "0 to 1.5 eV": 0.95}, "shares_at_the_fermi_level_percent": {"Sc 3d": 56, "Rh 4d": 17, "Ga 4p": 15, "Ga 4s": 3, "the rest": 8}, "states_at_the_fermi_level_per_eV_per_atom_of_its_element": {"Sc 3d": 0.5, "Rh 4d": 0.61, "Ga 4s": 0.04, "Ga 4p": 0.18}}, "structure": {"cell": {"a": 3.31, "c": 13.241}, "sites": [["Sc", "2g", 0, 0, 0.1164], ["Sc", "2g", 0, 0, 0.3712], ["Rh", "1c", 0.5, 0.5, 0], ["Ga", "1d", 0.5, 0.5, 0.5], ["Ga", "2h", 0.5, 0.5, 0.2423]], "relaxed_in": "r²SCAN", "starting_structure": "a calculated one from the Alexandria database"}, "ground_state": {"method": "r²SCAN", "program": "our DFT code", "energy_above_hull_meV_per_atom": 32, "magnetic_order": "none"}, "notes_on_the_results": {"notes": ["Within 1.5 eV of the Fermi level the density of states, per eV and atom and averaged over about 0.1 eV, is highest (1.52) at +1.00 eV. Within 1.5 eV of the Fermi level it is lowest (0.39) at +0.15 eV."]}, "run_times": {"this_property": ["Our DFT code, r²SCAN single point with density of states (8 atoms, 363 k-points, 2,000-point k-mesh for the density of states): 13 s on 16 vCPUs (AMD EPYC)."]}}